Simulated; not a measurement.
{"formula": "Au3InAl", "space_group": "P2_1/m", "property": "electric field gradients and quadrupole couplings", "method": {"name": "r²SCAN", "program": "dft", "known_error": "These runs use's own PAW data, which differ from the ground state's."}, "notes": ["The gradients are for atoms at rest. Vzz is the tensor's principal value of largest size. A coupling is the size of eQVzz/h, for the isotope's tabulated quadrupole moment Q (Stone, IAEA, INDC(NDS)-0833, 2021). A site's number counts its element's sites in the structure's order.", "Spin–orbit coupling is left out, which can move the gradients at and beside Au and In. In our tests it moved some heavy elements' by next to nothing, and Bi's in Bi₂Se₃ by over half."], "caution": "Some of these results are doubtful; see the notes after them.", "values": {"sites": {"Au1": {"Vzz_1e21_V_per_m2": 5.89, "asymmetry": 0.62, "Vzz_axis": "towards a neighbouring In", "isotope": "197Au", "quadrupole_coupling_size_MHz": 77.9, "highest_NQR_line_MHz": 41.4}, "Au2": {"Vzz_1e21_V_per_m2": 9.11, "asymmetry": 0.51, "Vzz_axis": "along a", "isotope": "197Au", "quadrupole_coupling_size_MHz": 120, "highest_NQR_line_MHz": 62.8}, "Au3": {"Vzz_1e21_V_per_m2": 11.8, "asymmetry": 0.04, "Vzz_axis": "at 60° to its shortest bond (to Al)", "isotope": "197Au", "quadrupole_coupling_size_MHz": 156, "highest_NQR_line_MHz": 78.2}, "In": {"Vzz_1e21_V_per_m2": -11.6, "asymmetry": 0.81, "isotope": "115In", "quadrupole_coupling_size_MHz": 217, "highest_NQR_line_MHz": 34.1}, "Al": {"Vzz_1e21_V_per_m2": -1.0, "asymmetry": 0.58, "isotope": "27Al", "quadrupole_coupling_size_MHz": 3.55, "highest_NQR_line_MHz": 1.01}}}, "structure": {"cell": {"a": 5.4, "b": 4.358, "c": 8.08, "beta": 90.77}, "sites": [["Au", "2e", 0.0521, 0.25, 0.2226], ["Au", "2e", 0.1569, 0.25, 0.5783], ["Au", "2e", 0.6584, 0.25, 0.9446], ["In", "2e", 0.5369, 0.25, 0.3392], ["Al", "2e", 0.1628, 0.25, 0.9023]], "relaxed_in": "r²SCAN", "starting_structure": "a calculated one from the Alexandria database"}, "ground_state": {"method": "r²SCAN", "program": "dft", "energy_above_hull_meV_per_atom": 48, "magnetic_order": "none"}, "notes_on_the_results": {"notes": ["By Löwdin's projections in the DFT code, Au1's d orbitals hold 9.65 electrons, and dxy + dx²−y² − (dxz + dyz)/2 − dz² is +0.01, with z along the axis of Vzz; Au2's d orbitals hold 9.68 electrons, and dxy + dx²−y² − (dxz + dyz)/2 − dz² is −0.03, with z along the axis of Vzz; Au3's d orbitals hold 9.65 electrons, and dxy + dx²−y² − (dxz + dyz)/2 − dz² is −0.06, with z along the axis of Vzz. These counts move charge from anions to cations, so they compare only between sites with like neighbours, and to about 0.03 electron. A positive imbalance makes Vzz more positive, but uneven p orbitals, which aren't counted, often outweigh it.", "The gradient at Au1, Au2 and Au3 is less sure than the known error says. Those of linear gold(I) were 11 to 38% too small, and those of square-planar gold(III) up to 1.9 mm/s off, most of all where the measured one is near zero.", "At In and Al, a coarser mesh of k-points may change the gradient by up to a quarter, or by 0.04 × 10²¹ V/m² where it is small.", "Where the asymmetry is near 1, Vzz's sign and axis say little."]}, "run_times": {"this_property": ["r²SCAN single point with electric field gradients (10 atoms, 2,002 k-points): 55 s on 16 vCPUs (Intel Xeon).", "r²SCAN single point with electric field gradients on a coarser k-mesh as a check (10 atoms, 972 k-points): 2.6 min on 4 vCPUs (Intel Xeon).", "r²SCAN single point (10 atoms, 480 k-points): 15 s on 16 vCPUs (AMD EPYC).", "Together these used 29 vCPU-minutes."]}}